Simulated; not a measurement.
{"formula": "FrNiVF6", "space_group": "Imma", "property": "a calculation that gave no result", "of": {"calculation": "magnetocrystalline anisotropy", "settings": {"functional": "r2SCAN", "self-consistent": false}}, "method": {"name": "magnetocrystalline anisotropy, for the crystal as relaxed in r²SCAN+U (U = 2.4 eV on Ni and 1 eV on V)", "program": "dft"}, "notes": ["The remaining notes are on the crystal's structure and ground state.", "Nearly all the compounds of Fr from which the hull is built are copies of like elements' compounds, so a missing competing phase is likelier than usual.", "In our tests on five chlorides and bromides, the gap in r²SCAN with a U was up to 1.5 eV too narrow. We have tested no fluoride, whose gap may be several eV too narrow.", "r²SCAN+U can choose the wrong magnetic order, or give one to a crystal that really has none."], "structure": {"cell": {"a": 7.305, "b": 7.461, "c": 10.383}, "sites": [["Fr", "4e", 0, 0.25, 0.6205], ["Ni", "4c", 0.25, 0.25, 0.25], ["V", "4a", 0, 0, 0], ["F", "4e", 0, 0.25, 0.3214], ["F", "4e", 0, 0.25, 0.9324], ["F", "16j", 0.1873, 0.0545, 0.1229]], "relaxed_in": "r²SCAN+U (U = 2.4 eV on Ni and 1 eV on V)", "starting_structure": "a guess, made by putting other elements into another crystal's structure, with its cell estimated from like compounds, by learned potentials and a fit to DFT's volumes"}, "ground_state": {"method": "r²SCAN+U", "program": "dft", "energy_above_hull_meV_per_atom": 0, "magnetic_order": "antiferromagnetic"}, "notes_on_the_results": {"notes": ["The anisotropy is not settled, since the spins' response to spin–orbit coupling comes out unstable. An unstable response may be the method's fault, or the calculated collinear order may be no minimum."]}, "run_times": {"this_calculation": ["r²SCAN single point with force-theorem magnetic anisotropy, stopped by an error, 3 runs (18 atoms, 45 k-points, spin-polarised): 91 s to 3.1 min each on 16 vCPUs (Intel Xeon), summing to 6.4 min."]}}